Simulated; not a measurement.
{"formula": "Co5O8", "space_group": "C2", "property": "band gap", "method": {"name": "HSE06, without phonons or spin–orbit coupling", "program": "dft", "known_error": "In our tests on 44 magnetic insulators of 3d metals, HSE06 missed the measured gap, mostly an edge of absorption, by 0.7 eV on average, and was usually too wide."}, "notes": ["Whether the gap is direct is judged in the zone of the magnetic cell, which is twice as large as the crystal's primitive cell and folds its bands.", "The remaining notes are on the crystal's structure and ground state.", "r²SCAN+U can choose the wrong magnetic order, or give one to a crystal that really has none.", "With a U, an order of the d orbitals can distort a crystal far more than it really does."], "values": {"band_gap_eV": 1.98, "gap_type": "indirect", "least_direct_gap_eV": 2.08, "sizes_of_the_largest_moments_within_atomic_spheres_μB": {"Co": 2.48}}, "structure": {"cell": {"a": 7.953, "b": 7.945, "c": 5.691, "beta": 134.31}, "sites": [["Co", "2a", 0, 0, 0], ["Co", "4c", 0.0007, 0.3803, 0.2468], ["Co", "4c", 0.2453, 0.625, 0.2454], ["O", "4c", 0.0001, 0.6181, 0.2165], ["O", "4c", 0.0007, 0.1388, 0.2792], ["O", "4c", 0.2214, 0.3629, 0.7165], ["O", "4c", 0.2207, 0.3958, 0.2125]], "relaxed_in": "r²SCAN+U (U = 2.3 eV on Co)", "starting_structure": "a calculated one from the Materials Project"}, "ground_state": {"method": "r²SCAN+U", "program": "dft", "energy_above_hull_meV_per_atom": 98, "band_gap_eV": 1.29, "magnetic_order": "antiferromagnetic"}, "notes_on_the_results": {"notes": ["The remaining notes are on the crystal's structure and ground state.", "The crystal's relaxation began in space group F-43m with 13 atoms in the primitive cell, and didn't keep that symmetry."]}, "run_times": {"this_property": ["HSE06 single point with band energies (26 atoms, 30 k-points, bands at 6 k-points, spin-polarised): 84 s on 16 vCPUs (AMD EPYC)."]}}